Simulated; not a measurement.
{"formula": "Fe3Sn2", "space_group": "R-3m", "property": "formation and cohesive energy", "units": {"formation energy": "eV per atom", "cohesive energy": "eV per atom"}, "notes": ["These energies are for 0 K, without zero-point motion, and without spin–orbit coupling unless their method names it.", "The starting structure is a calculated one from the Materials Project, with 10 atoms in the primitive cell.", "Each ground state has the lowest of a few collinear magnetic orders, which needn't be the real crystal's.", "A method without structure_from relaxed the crystal itself. Its time sums all of its runs on this crystal, with any search of magnetic orders. A method with structure_from starts from that ground state, whose runs its time leaves out, and so does one with relaxed_again_from, which then relaxes the crystal by its own method. Runs on elements and free atoms, which many crystals share, are mostly left out too. Machines differ, so like runs' times can differ severalfold. K-points are counted before symmetry."], "notes_on_several_methods": [{"methods": ["r²SCAN", "r²SCAN+D3", "r²SCAN+D4", "r²SCAN, corrected for spin–orbit coupling"], "note": "r²SCAN puts grey tin, the reference for Sn, too far below white tin, so a metal's formation energy can be about 0.1 eV too high for each Sn atom."}], "calculated": {"the local density approximation": [{"method": "LDA", "program": "our DFT code", "notes": ["Its PAW files were made for PBE, and in tests two programs' LDA formation energies typically differed by 0.01 eV per atom, and by 0.02 in oxides."], "values": {"formation energy": 0.059}, "magnetic_order": "ferromagnetic", "vCPU_hours": 1.3, "longest_run": "Our DFT code, LDA single point, with its SCF unconverged (10 atoms, 196 k-points, spin-polarised, light settings): 1.7 min on 4 vCPUs (AMD EPYC)"}], "GGAs": [{"method": "AM05", "program": "VASP 6.6.1", "values": {"formation energy": -0.012}, "magnetic_order": "ferromagnetic", "notes_on_the_results": {"notes": ["Its formation energy is from hcp Fe (space group P6_3/mmc, antiferromagnetic in AM05, unlike the real metal; AM05 puts this form 46 meV per atom lower than bcc Fe) and grey Sn (space group Fd-3m)."]}}, {"method": "BLYP", "program": "our DFT code", "values": {"formation energy": 0.143}, "magnetic_order": "ferromagnetic", "vCPU_hours": 0.89, "longest_run": "Our DFT code, BLYP single point (10 atoms, 675 k-points, spin-polarised): 41 s on 4 vCPUs (Intel Xeon)"}, {"method": "PBE", "program": "our DFT code", "values": {"formation energy": 0.009}, "magnetic_order": "ferromagnetic", "vCPU_hours": 1.5, "longest_run": "Our DFT code, PBE single point, with its SCF unconverged (10 atoms, 196 k-points, spin-polarised, light settings): 1.8 min on 4 vCPUs (AMD EPYC)"}, {"method": "PBEsol", "program": "our DFT code", "values": {"formation energy": -0.008}, "magnetic_order": "ferromagnetic", "vCPU_hours": 1.9, "longest_run": "Our DFT code, PBEsol single point, with its SCF unconverged (10 atoms, 245 k-points, spin-polarised, light settings): 3.9 min on 4 vCPUs (Intel Xeon)", "notes_on_the_results": {"notes": ["Its formation energy is from hcp Fe (space group P6_3/mmc, antiferromagnetic in PBEsol, unlike the real metal; PBEsol puts this form 37 meV per atom lower than bcc Fe) and white Sn (space group I4_1/amd; PBEsol puts this form 26 meV per atom lower than grey Sn)."]}}, {"method": "revPBE", "program": "our DFT code", "values": {"formation energy": 0.025}, "magnetic_order": "ferromagnetic", "vCPU_hours": 1.1, "longest_run": "Our DFT code, revPBE single point (10 atoms, 196 k-points, spin-polarised, light settings): 49 s on 4 vCPUs (Intel Xeon)"}, {"method": "RPBE", "program": "our DFT code", "values": {"formation energy": 0.031}, "magnetic_order": "ferromagnetic", "vCPU_hours": 1.2, "longest_run": "Our DFT code, RPBE single point (10 atoms, 196 k-points, spin-polarised, light settings): 55 s on 4 vCPUs (Intel Xeon)"}], "GGAs with dispersion forces": [{"method": "BEEF-vdW", "program": "VASP 6.6.1", "values": {"formation energy": 0.034}, "magnetic_order": "ferromagnetic"}, {"method": "optB88-vdW", "program": "VASP 6.6.1", "values": {"formation energy": 0.029}, "magnetic_order": "ferromagnetic"}, {"method": "PBE+D3", "program": "our DFT code", "values": {"formation energy": -0.033}, "magnetic_order": "ferromagnetic", "vCPU_hours": 1.4, "longest_run": "Our DFT code, PBE+D3 single point, with its SCF unconverged (10 atoms, 245 k-points, spin-polarised, light settings): 4.2 min on 4 vCPUs (Intel Xeon)"}, {"method": "rev-vdW-DF2", "program": "VASP 6.6.1", "values": {"formation energy": 0.0}, "magnetic_order": "ferromagnetic"}, {"method": "revPBE+D3", "program": "our DFT code", "values": {"formation energy": -0.051}, "magnetic_order": "ferromagnetic", "vCPU_hours": 2.0, "longest_run": "Our DFT code, revPBE+D3 single point with band energies (10 atoms, 784 k-points, bands at 165 k-points, spin-polarised): 1.9 min on 16 vCPUs (Intel Xeon)"}, {"method": "rVV10", "program": "VASP 6.6.1", "values": {"formation energy": 0.057}, "magnetic_order": "ferromagnetic"}, {"method": "vdW-DF-cx", "program": "VASP 6.6.1", "values": {"formation energy": -0.014}, "magnetic_order": "ferromagnetic"}, {"method": "vdW-DF2", "program": "VASP 6.6.1", "values": {"formation energy": 0.168}, "magnetic_order": "ferromagnetic"}, {"method": "vdW-DF3-opt2", "program": "VASP 6.6.1", "values": {"formation energy": 0.002}, "magnetic_order": "ferromagnetic"}], "meta-GGAs": [{"method": "LAK", "program": "VASP 6.6.1", "values": {"formation energy": 0.215}, "magnetic_order": "ferromagnetic"}, {"method": "r²SCAN", "program": "our DFT code", "values": {"formation energy": 0.07, "cohesive energy": 4.03}, "magnetic_order": "ferromagnetic", "vCPU_hours": 1.4, "longest_run": "Our DFT code, r²SCAN relaxation (10 atoms, 245 k-points, spin-polarised, 6 steps): 3.2 min on 4 vCPUs (Intel Xeon Platinum 8259CL)"}, {"method": "r²SCAN", "program": "VASP 6.6.1", "values": {"formation energy": 0.074, "cohesive energy": 4.01}, "magnetic_order": "ferromagnetic"}, {"method": "r²SCAN+D3", "program": "our DFT code", "values": {"formation energy": 0.043}, "magnetic_order": "ferromagnetic", "vCPU_hours": 1.8, "longest_run": "Our DFT code, r²SCAN+D3 single point with band energies (10 atoms, 784 k-points, bands at 165 k-points, spin-polarised): 2.3 min on 16 vCPUs (Intel Xeon)"}, {"method": "r²SCAN+D4", "program": "our DFT code", "values": {"formation energy": 0.05}, "magnetic_order": "ferromagnetic", "vCPU_hours": 1.6, "longest_run": "Our DFT code, r²SCAN+D4 relaxation (20 atoms, 120 k-points, spin-polarised, 7 steps): 59 s on 16 vCPUs (Intel Xeon)"}, {"method": "r²SCAN+rVV10", "program": "our DFT code", "values": {"formation energy": 0.042, "cohesive energy": 4.3}, "magnetic_order": "ferromagnetic", "vCPU_hours": 2.5, "longest_run": "Our DFT code, r²SCAN+rVV10 relaxation (10 atoms, 245 k-points, spin-polarised, 6 steps): 3.4 min on 16 vCPUs (Intel Xeon)"}, {"method": "r²SCAN+rVV10, corrected for spin–orbit coupling", "program": "our DFT code", "structure_from": "r²SCAN+rVV10", "spin_orbit_shift_from": {"formation energy": "r²SCAN+rVV10+SOC in our DFT code"}, "values": {"formation energy": 0.043}, "vCPU_hours": 1.1, "longest_run": "Our DFT code, r²SCAN+rVV10+SOC single point with density of states (10 atoms, 196 k-points, 1,568-point k-mesh for the density of states): 4.2 min on 16 vCPUs (Intel Xeon)"}, {"method": "r²SCAN, corrected for spin–orbit coupling", "program": "our DFT code", "structure_from": "r²SCAN", "spin_orbit_shift_from": {"formation energy": "r²SCAN+SOC in our DFT code"}, "values": {"formation energy": 0.071}, "vCPU_hours": 0.5, "longest_run": "Our DFT code, r²SCAN+SOC single point with density of states (10 atoms, 128 k-points, 1,024-point k-mesh for the density of states): 7.6 min on 4 vCPUs (AMD EPYC 9R14)"}], "hybrid functionals": [{"method": "B3LYP", "program": "our DFT code", "values": {"formation energy": 0.116}, "magnetic_order": "ferromagnetic, undecided", "vCPU_hours": 66, "longest_run": "Our DFT code, B3LYP relaxation (20 atoms, 49 k-points, spin-polarised, 9 steps): 65 min on 32 vCPUs (Intel Xeon)"}, {"method": "HSE06", "program": "our DFT code", "values": {"formation energy": 0.003}, "magnetic_order": "ferromagnetic, undecided", "vCPU_hours": 17, "longest_run": "Our DFT code, HSE06 relaxation (20 atoms, 49 k-points, spin-polarised, 6 steps): 17 min on 32 vCPUs (AMD EPYC)"}, {"method": "HSE06+D3", "program": "our DFT code", "values": {"formation energy": -0.062}, "magnetic_order": "ferromagnetic, undecided", "vCPU_hours": 26, "longest_run": "Our DFT code, HSE06+D3 relaxation (20 atoms, 49 k-points, spin-polarised, 6 steps): 19 min on 32 vCPUs (AMD EPYC)"}, {"method": "HSEsol", "program": "our DFT code", "values": {"formation energy": 0.0}, "magnetic_order": "ferromagnetic, undecided", "vCPU_hours": 21, "longest_run": "Our DFT code, HSEsol relaxation (20 atoms, 49 k-points, spin-polarised, 5 steps): 19 min on 32 vCPUs (Intel Xeon)"}, {"method": "PBE0", "program": "our DFT code", "values": {"formation energy": 0.004}, "magnetic_order": "ferromagnetic, undecided", "vCPU_hours": 43, "longest_run": "Our DFT code, PBE0 relaxation (20 atoms, 49 k-points, spin-polarised, 6 steps): 35 min on 32 vCPUs (Intel Xeon)"}, {"method": "r²SCAN0", "program": "our DFT code", "values": {"formation energy": 0.021}, "magnetic_order": "ferromagnetic, undecided", "vCPU_hours": 45, "longest_run": "Our DFT code, r²SCAN0 relaxation (20 atoms, 49 k-points, spin-polarised, 8 steps): 35 min on 32 vCPUs (Intel Xeon)"}, {"method": "r²SCANh", "program": "our DFT code", "values": {"formation energy": 0.071}, "magnetic_order": "ferromagnetic, undecided", "vCPU_hours": 31, "longest_run": "Our DFT code, r²SCANh relaxation (20 atoms, 49 k-points, spin-polarised, 8 steps): 30 min on 32 vCPUs (Intel Xeon)"}, {"method": "HSE06, corrected for spin–orbit coupling", "program": "our DFT code", "structure_from": "HSE06", "spin_orbit_shift_from": {"formation energy": "r²SCAN+SOC in our DFT code"}, "values": {"formation energy": 0.004}, "vCPU_hours": 0.56, "longest_run": "Our DFT code, r²SCAN+SOC single point with density of states (10 atoms, 128 k-points, 1,024-point k-mesh for the density of states): 2.1 min on 16 vCPUs (AMD EPYC)"}]}, "without_a_value": [{"methods": ["optB86b-vdW in VASP"], "why": "It ran, and gave no value of this that we count. Its report says: Elemental Fe couldn't be calculated in optB86b-vdW, so there is no formation energy."}, {"methods": ["PBE+U in our DFT code"], "why": "Our set-up doesn't run it: PBE+U's Hubbard U and elements' energies were fitted to oxides, and don't hold in an alloy."}, {"methods": ["SCAN in VASP"], "why": "Our set-up doesn't run it."}, {"methods": ["revTPSS in VASP"], "why": "Our set-up doesn't run it."}, {"methods": ["MS2 in VASP"], "why": "It gave no result. The electrons settled in another state when the bands were calculated."}, {"methods": ["OFR2 in VASP"], "why": "It gave no result. The electrons did not reach self-consistency."}]}